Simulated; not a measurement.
{"formula": "In2AlN3", "space_group": "Cmc2_1", "property": "Raman spectrum", "method": {"name": "harmonic modes at Γ, from force constants, Born charges and Raman tensors by perturbation theory in r²SCAN, with Placzek's formula for a powder's areas at 532 nm and 300 K, off resonance", "program": "The DFT code, with our own scripts for the modes, their symmetries and their areas", "known_error": "In our tests on 40 insulators, half of 110 measured Raman lines were met within 1.4%, and nine in ten within 7%; the line of largest area was the one that is measured strongest in 8 of 10 crystals (whose spectra we took from memory), and no efficiency was set against a measured one."}, "notes": ["Strongest means of largest area. Widths aren't calculated, and a narrow line may stand taller.", "Only a few kinds of bond are examined in naming a mode's motion, so it may also stretch others.", "Stability away from Γ wasn't calculated.", "The remaining notes are on the crystal's structure and ground state.", "The gap in r²SCAN is typically 20 to 30% too narrow, by our tests."], "caution": "Some of these results are doubtful; see the notes after them.", "values": {"lines_allowed_by_symmetry": 33, "strongest_line_cm-1": 482, "strongest_line_percent_of_area": 17, "strongest_line_efficiency_1e-9_per_cm_per_sr": 130, "total_efficiency_1e-9_per_cm_per_sr": 780, "lines": [{"frequency_cm-1": 106, "symmetry": "A2", "area_percent_of_strongest": 9, "kinetic_energy_and_motion": "In 90%"}, {"frequency_cm-1": 110, "symmetry": "A1", "area_percent_of_strongest": 7, "kinetic_energy_and_motion": "In 87%"}, {"frequency_cm-1": 141, "symmetry": "B1", "area_percent_of_strongest": "<1", "kinetic_energy_and_motion": "In 96%"}, {"frequency_cm-1": 141, "symmetry": "A2", "area_percent_of_strongest": "<1", "kinetic_energy_and_motion": "In 97%"}, {"frequency_cm-1": 162, "symmetry": "B2", "area_percent_of_strongest": 2, "kinetic_energy_and_motion": "In 92%"}, {"frequency_cm-1": 166, "symmetry": "A2", "area_percent_of_strongest": 3, "kinetic_energy_and_motion": "In 94%"}, {"frequency_cm-1": 187, "symmetry": "A1", "area_percent_of_strongest": 4, "kinetic_energy_and_motion": "In 95%"}, {"frequency_cm-1": 187, "symmetry": "B2", "area_percent_of_strongest": "<1", "kinetic_energy_and_motion": "In 92%"}, {"frequency_cm-1": 188, "symmetry": "B1", "area_percent_of_strongest": "<1", "kinetic_energy_and_motion": "In 98%"}, {"frequency_cm-1": 263, "symmetry": "A1", "area_percent_of_strongest": 3, "kinetic_energy_and_motion": "Al 54%, N 25%, In 21%"}, {"frequency_cm-1": 308, "symmetry": "B2", "area_percent_of_strongest": "<1", "kinetic_energy_and_motion": "Al 51%, N 25%, In 24%"}, {"frequency_cm-1": 319, "symmetry": "B1", "area_percent_of_strongest": 2, "kinetic_energy_and_motion": "Al 51%, N 28%, In 21%"}, {"frequency_cm-1": 345, "symmetry": "A2", "area_percent_of_strongest": 2, "kinetic_energy_and_motion": "Al 66%, N 25%"}, {"frequency_cm-1": 371, "symmetry": "A1", "area_percent_of_strongest": 14, "kinetic_energy_and_motion": "Al 64%, N 26%"}, {"frequency_cm-1": 426, "symmetry": "B2", "area_percent_of_strongest": "<1", "kinetic_energy_and_motion": "Al 72%, N 21%"}, {"frequency_cm-1": 482, "symmetry": "A1", "area_percent_of_strongest": 100, "kinetic_energy_and_motion": "N 85%"}, {"frequency_cm-1": 484, "symmetry": "A2", "area_percent_of_strongest": 51, "kinetic_energy_and_motion": "N 94%"}, {"frequency_cm-1": 502, "symmetry": "B1", "area_percent_of_strongest": 16, "kinetic_energy_and_motion": "N 96%"}, {"frequency_cm-1": 524, "symmetry": "B2", "area_percent_of_strongest": 27, "kinetic_energy_and_motion": "N 85%"}, {"frequency_cm-1": 530, "symmetry": "A2", "area_percent_of_strongest": 59, "kinetic_energy_and_motion": "N 95%"}, {"frequency_cm-1": 534, "symmetry": "A1", "area_percent_of_strongest": 91, "kinetic_energy_and_motion": "N 78%, Al 19%"}, {"frequency_cm-1": 535, "symmetry": "B1", "area_percent_of_strongest": 24, "kinetic_energy_and_motion": "N 95%"}, {"frequency_cm-1": 542, "symmetry": "A2", "area_percent_of_strongest": 17, "kinetic_energy_and_motion": "N 96%"}, {"frequency_cm-1": 549, "symmetry": "B2", "area_percent_of_strongest": 5, "kinetic_energy_and_motion": "N 91%"}, {"frequency_cm-1": 552, "symmetry": "B1", "area_percent_of_strongest": 20, "kinetic_energy_and_motion": "N 81%, Al 18%"}, {"frequency_cm-1": 587, "symmetry": "A1", "area_percent_of_strongest": 61, "kinetic_energy_and_motion": "N 93%"}, {"frequency_cm-1": 621, "symmetry": "B2", "area_percent_of_strongest": 21, "kinetic_energy_and_motion": "N 78%, Al 21%; stretches Al–N"}, {"frequency_cm-1": 660, "symmetry": "A2", "area_percent_of_strongest": 10, "kinetic_energy_and_motion": "N 75%, Al 25%; stretches Al–N"}, {"frequency_cm-1": 667, "symmetry": "B2", "area_percent_of_strongest": "<1", "kinetic_energy_and_motion": "N 86%; stretches Al–N"}, {"frequency_cm-1": 671, "symmetry": "B1", "area_percent_of_strongest": 2, "kinetic_energy_and_motion": "N 80%, Al 19%; stretches Al–N"}, {"frequency_cm-1": 679, "symmetry": "A1", "area_percent_of_strongest": 27, "kinetic_energy_and_motion": "N 86%; stretches Al–N"}, {"frequency_cm-1": 691, "symmetry": "A1", "area_percent_of_strongest": 3, "kinetic_energy_and_motion": "N 82%, Al 18%; stretches Al–N"}, {"frequency_cm-1": 696, "symmetry": "B2", "area_percent_of_strongest": 2, "kinetic_energy_and_motion": "N 93%; stretches Al–N"}], "optical_modes_by_where_symmetry_allows_them": {"Raman": "8A2", "Raman and infrared": "9A1 + 7B1 + 9B2"}, "mean_electronic_permittivity": 6.09}, "structure": {"cell": {"a": 10.206, "b": 5.874, "c": 5.442}, "sites": [["In", "8b", 0.1619, 0.1736, 0], ["Al", "4a", 0, 0.341, 0.4976], ["N", "4a", 0, 0.3681, 0.1487], ["N", "8b", 0.1512, 0.1817, 0.601]], "relaxed_in": "r²SCAN", "starting_structure": "a calculated one from the Alexandria database"}, "ground_state": {"method": "r²SCAN", "program": "dft", "energy_above_hull_meV_per_atom": 12, "magnetic_order": "none"}, "notes_on_the_results": {"notes": ["The line at 534 cm⁻¹ is 91% as strong as the strongest, so a small error could make them change places.", "In the vibration at 482 cm⁻¹, with the largest move of an atom taken as 0.1 Å, the first-order changes of length include −0.02 to +0.02 Å for Al–N (1.89 to 1.91 Å long) and −0.10 to +0.05 Å for In–N (2.16 to 2.17 Å long).", "With a least direct gap of only 1.36 eV in r²SCAN, the Raman strengths are rough, and in our test a gap of 1.2 eV gave ZnO the wrong strongest line. They grow fast as a gap narrows, so any error in the gap shows in them, and a laser of 2.33 eV that is near the real gap, or above it, gives other strengths, by resonance.", "Polar modes are given at their transverse frequencies, with only the Raman area that is scattered within about 15 cm⁻¹ of those. Their longitudinal and oblique waves scatter at other frequencies, up to 753 cm⁻¹, and are left out of the lines, the total and the shares."]}, "run_times": {"this_property": ["r²SCAN DFPT Γ-point phonons, permittivity and Born charges with their ground state (12 atoms, 144 k-points, 576-point k-mesh for the density and further k-points of its own for the field's response): 8.1 min on 4 vCPUs (Intel Xeon 6975P-C).", "r²SCAN DFPT Raman tensors and χ⁽²⁾ with their ground state (12 atoms, 80 k-points, 392-point k-mesh for the density and further k-points of its own for the field's response): 7.5 min on 16 vCPUs (AMD EPYC).", "Together these used 2.5 vCPU-hours."]}}